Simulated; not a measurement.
{"formula": "Ni2P", "space_group": "P-62m", "property": "thermal expansion", "method": {"name": "the quasi-harmonic approximation to first order (Grüneisen's relation), by finite displacements in r²SCAN", "program": "The DFT code for the forces and stresses, with our own scripts for the phonons and their sums", "known_error": "In our test of r²SCAN on 24 metals, mostly elements, the mean coefficient near 300 K was typically 10% from the measured one, and nine in ten were within 27%, while along an axis r²SCAN and PBEsol differed by up to 7 × 10⁻⁶/K in seven metals, and by 17 in a layered one."}, "notes": ["The phonons are frozen waves at 4 special wavevectors, in supercells of up to 54 atoms, with the crystal pulled and pushed by up to 0.8%.", "The modes and the stiffness are kept as at 0 K, so above 300 K a real crystal's coefficient usually rises further than these do.", "The full quasi-harmonic approximation, which lets the crystal soften as it swells, is no surer than the first order. Here the full approximation takes each frequency as a straight line in the strain. In our test on seven cubic crystals, a fifth to a third of its rise over the first-order value came from that simplification.", "The listed modes are at the volume of 0 K, and their Grüneisen parameters are for pressure from all sides. A single mode's is less sure than a group's, above all at a low frequency.", "In a metal the axes are much less sure than their mean.", "Left out are defects, melting and other changes of phase, and any anharmonicity beyond the modes' shift with strain.", "A mean coefficient is over the directions, and at one temperature unless a range is named. The bulk moduli are Reuss's bound. Those at 0 and 300 K are the static lattice's at those temperatures' volumes, so they have only the softening that comes from swelling. The modes are grouped by frequency, and their Grüneisen parameters are weighted by heat capacity. Those, the thermal pressures and any compliances are at the volume of 0 K with zero-point motion, and the mean coefficient is the thermal pressure over three times the modulus there.", "Wavevectors q are in the reciprocal axes of the conventional cell.", "The remaining notes are on the crystal's structure and ground state.", "A real form can lie above another if it is made at high pressure or temperature. DFT can also misrank two forms, as r²SCAN puts rutile above anatase, and hcp Co above bcc."], "caution": "Some of these results are doubtful; see the notes after them.", "structure": {"cell": {"a": 5.809, "c": 3.353}, "sites": [["Ni", "3f", 0.4009, 0, 0], ["Ni", "3g", 0.7412, 0, 0.5], ["P", "1a", 0, 0, 0], ["P", "2d", "1/3", "2/3", 0.5]], "relaxed_in": "r²SCAN", "starting_structure": "a measured one from the Crystallography Open Database"}, "values": {"mean_linear_expansion_at_300_K_1e-6_per_K": 15.6, "expansion_by_axis_at_300_K_1e-6_per_K": {"a": 8.7, "b": 8.7, "c": 29}, "thermal_pressure_by_axis_at_300_K_MPa_per_K": {"a": 8.7, "b": 8.7, "c": 10.3}, "compliances_at_0_K_per_TPa": {"S11 + S12": 3.56, "S13": -2.17, "S33": 6.54}, "mean_linear_expansion_by_temperature_1e-6_per_K": {"100 K": 10.1, "200 K": 14.2, "300 K": 15.6, "400 K": 16.2, "500 K": 16.5, "700 K": null, "1000 K": null, "1300 K": null}, "mean_linear_expansion_from_300_to_1000_K_1e-6_per_K": null, "fully_quasi_harmonic_expansion_at_300_K_1e-6_per_K": 18.1, "electrons_part_of_expansion_1e-6_per_K": 0.2, "mean_gruneisen_parameter_at_300_K": 2.72, "mean_frequency_by_third_of_the_modes_cm-1": {"lowest": 107, "middle": 195, "highest": 352}, "gruneisen_parameter_by_third_of_the_modes": {"lowest": 3.8, "middle": 2.3, "highest": 1.9}, "part_of_mean_expansion_by_third_of_the_modes_1e-6_per_K": {"lowest": 7.7, "middle": 4.5, "highest": 3.2}, "thermal_pressure_at_300_K_MPa_per_K": 9.4, "zero_point_swelling_percent_of_volume": 0.66, "volume_at_300_K_Å3_per_atom": 11.07, "density_at_300_K_g_per_cm3": 7.42, "static_bulk_modulus_GPa": 206, "bulk_modulus_at_0_K_GPa": 201, "bulk_modulus_at_300_K_GPa": 192, "heat_capacity_at_constant_pressure_at_300_K_J_per_K_mol_atoms": 23.7, "specific_heat_at_300_K_J_per_g_K": 0.479, "electrons_part_of_heat_capacity_J_per_K_mol_atoms": 0.4, "calculated_wavevectors": [{"at": "q = (0, 0, 1/6)", "percent_of_zone": 16.7, "modes_as_cm-1_and_gruneisen_parameter": [[39, 4.5], [39, 4.5], [78, 4.9], [86, 2.6], [100, 5.0], [100, 5.0], [140, 3.2], [140, 3.2], [155, 2.3], [166, 2.5], [166, 2.5], [191, 3.33], [195, 1.71], [195, 1.71], [196, 1.47], [207, 2.37], [207, 2.37], [211, 3.45], [226, 1.71], [274, 2.31], [338, 1.85], [338, 1.85], [375, 1.68], [375, 1.68], [400, 1.74], [400, 1.74], [417, 2.34]]}, {"at": "q = (1/2, 0, 1/6)", "percent_of_zone": 50.0, "modes_as_cm-1_and_gruneisen_parameter": [[55, 11.0], [72, 5.1], [75, 5.6], [91, 2.4], [112, 3.0], [119, 2.5], [128, 2.8], [131, 3.2], [156, 1.4], [160, 2.4], [176, 2.55], [183, 2.04], [196, 2.35], [201, 2.26], [201, 2.31], [203, 3.27], [214, 1.98], [216, 2.93], [224, 2.01], [256, 2.05], [341, 1.95], [348, 1.89], [375, 1.82], [381, 1.73], [400, 1.73], [407, 1.71], [420, 2.19]]}, {"at": "A", "percent_of_zone": 8.3, "modes_as_cm-1_and_gruneisen_parameter": [[75, 3.3], [78, 5.3], [78, 5.3], [120, 3.6], [120, 3.6], [127, 2.1], [127, 2.1], [146, 2.5], [146, 2.5], [166, 2.9], [173, 2.84], [186, 1.67], [186, 1.67], [214, 1.9], [215, 1.52], [224, 1.72], [224, 1.72], [230, 2.96], [252, 1.92], [289, 1.95], [337, 2.0], [337, 2.0], [379, 1.7], [379, 1.7], [391, 1.77], [391, 1.77], [455, 2.16]]}, {"at": "L", "percent_of_zone": 25.0, "modes_as_cm-1_and_gruneisen_parameter": [[61, 5.2], [70, 4.3], [94, 5.1], [126, 2.7], [127, 2.2], [136, 3.2], [142, 2.2], [144, 2.5], [152, 1.4], [163, 1.3], [172, 1.87], [183, 1.54], [184, 2.31], [184, 2.63], [209, 2.24], [237, 2.19], [240, 2.24], [247, 2.61], [255, 2.37], [259, 2.02], [334, 1.99], [341, 1.86], [369, 1.83], [377, 1.76], [386, 1.71], [397, 1.75], [456, 2.07]]}]}, "measured": ["Measured: density 7.2 g/cm³ (pycnometry).", "Measured: density 7.33 g/cm³ (hexagonal).", "Measured: density 7.33 g/cm³ (hexagonal, theoretical density).", "Measured: heat capacity 64.81 J/(mol K) (298 K).", "Measured: linear thermal expansion coefficient 15.05 10⁻⁶/K (300 to 1073 K).", "Measured: volume 11.17 Å³/atom (diffraction)."], "ground_state": {"method": "r²SCAN", "program": "dft", "energy_above_hull_meV_per_atom": 33, "magnetic_order": "none"}, "notes_on_the_results": {"notes": ["As a check, a set that samples the zone more coarsely (3 special wavevectors, in supercells of up to 36 atoms) gives a mean coefficient of 16.0 × 10⁻⁶/K and a mean Grüneisen parameter of 2.79, both at 300 K. Along an axis the two sets' coefficients differ by up to 0.4 × 10⁻⁶/K. Both sets were chosen by the learned potentials PET-OMAD and PET-OMat, which give 6.0 and 13.1 × 10⁻⁶/K for the mean coefficient at 300 K, on structures that the potentials relaxed and DFT didn't.", "By 700 K its length along an axis has changed by over 1.7%, beyond which this first-order theory isn't trusted. At face value, and if the crystal stays solid, its mean coefficients in 10⁻⁶/K are 16.9 at 700 K, 17.2 at 1000 K, 17.5 at 1300 K and an average of 16.7 from 300 to 1000 K, none of which is counted as a result.", "In the coarser set of wavevectors, the Grüneisen parameters of the groups of modes differ by up to 0.25, and their mean frequencies by up to 2%.", "No mode at these wavevectors has a negative Grüneisen parameter.", "In DFT the crystal has no imaginary mode at the wavevectors that were calculated for these numbers, near the volume that zero-point motion gives it. The electrons are smeared by 0.25 eV, which can hide an instability that comes from states near the Fermi level. The crystal is stable throughout the zone in the learned potentials PET-OMAD and PET-OMat, on structures that the potentials relaxed and DFT didn't. But in the learned potential PET-MAD, which relaxes the structure in place of DFT, the crystal has an imaginary mode of 39i cm⁻¹ at rest or under a slight strain. None of the distortions that DFT tried, which a separate search in learned potentials chose and which were frozen in with nothing relaxed, lowers its energy by as much as 0.3 meV per atom. If it has a very soft mode after all, so few wavevectors miss what that adds.", "A separate calculation of its harmonic spectrum, by frozen waves, found no imaginary mode at its own wavevectors.", "The remaining notes are on the crystal's structure and ground state.", "The crystal lies 33 meV per atom above another structure of this formula, one from Alexandria in space group Fm-3m."]}, "run_times": {"this_property": ["The learned potential PET-OMAD, relaxation, and quasi-harmonic phonons in supercells (9-atom unit cell): 90 s on 4 vCPUs (AMD EPYC).", "The learned potential PET-MAD, relaxation, and quasi-harmonic phonons in supercells (9-atom unit cell): 1.8 min on 4 vCPUs (AMD EPYC).", "The learned potential PET-OMat, relaxation, and quasi-harmonic phonons in supercells (9-atom unit cell): 89 s on 4 vCPUs (AMD EPYC).", "The learned potential PET-MAD, search for soft phonons and shears in small supercells, with nothing relaxed (9-atom unit cell, 4 irreducible q-points): 21 s on 4 vCPUs (AMD EPYC).", "The learned potential PET-OMat, search for soft phonons and shears in small supercells, with nothing relaxed (9-atom unit cell, 4 irreducible q-points): 16 s on 4 vCPUs (AMD EPYC).", "r²SCAN single point, 162 runs: from 11 s (18 atoms, 144 k-points) to 3.2 min (54 atoms, 54 k-points) on 16 vCPUs, summing to 2.6 h.", "r²SCAN single point, 16 runs: from 13 s (9 atoms, 832 k-points) to 33 s (9 atoms, 1,215 k-points) on 4 vCPUs, summing to 5.3 min.", "Together these used 42 vCPU-hours."]}}